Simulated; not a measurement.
{"formula": "Zr5Pt", "space_group": "Cmmm", "property": "electric field gradients and quadrupole couplings", "method": {"name": "r²SCAN", "program": "dft", "known_error": "These runs use's own PAW data, which differ from the ground state's."}, "notes": ["The gradients are for atoms at rest. Vzz is the tensor's principal value of largest size. A coupling is the size of eQVzz/h, for the isotope's tabulated quadrupole moment Q (Stone, IAEA, INDC(NDS)-0833, 2021). A site's number counts its element's sites in the structure's order.", "Spin–orbit coupling is left out, which can move the gradients at and beside Pt. In our tests it moved some heavy elements' by next to nothing, and Bi's in Bi₂Se₃ by over half.", "We haven't compared a gradient at Pt with measurement, so the known error doesn't cover it."], "caution": "Some of these results are doubtful; see the notes after them.", "structure": {"cell": {"a": 4.751, "b": 14.827, "c": 3.628}, "sites": [["Zr", "2a", 0, 0, 0], ["Zr", "4i", 0, 0.3512, 0], ["Zr", "4j", 0, 0.1774, 0.5], ["Pt", "2c", 0.5, 0, 0.5]], "relaxed_in": "r²SCAN", "starting_structure": "a calculated one from the Alexandria database"}, "values": {"sites": {"Zr1": {"Vzz_1e21_V_per_m2": 1.86, "asymmetry": 0.08, "isotope": "91Zr", "quadrupole_coupling_size_MHz": 7.9, "highest_NQR_line_MHz": 2.37}, "Zr2": {"Vzz_1e21_V_per_m2": 6.1, "asymmetry": 0.28, "isotope": "91Zr", "quadrupole_coupling_size_MHz": 26.0, "highest_NQR_line_MHz": 7.67}, "Zr3": {"Vzz_1e21_V_per_m2": 6.49, "asymmetry": 0.23, "isotope": "91Zr", "quadrupole_coupling_size_MHz": 27.6, "highest_NQR_line_MHz": 8.2}, "Pt": {"Vzz_1e21_V_per_m2": 14.9, "asymmetry": 0.77, "Vzz_axis": "along c"}}}, "ground_state": {"method": "r²SCAN", "program": "dft", "energy_above_hull_meV_per_atom": 86, "magnetic_order": "none"}, "notes_on_the_results": {"notes": ["By Löwdin's projections in the DFT code, Pt's d orbitals hold 8.89 electrons, and dxy + dx²−y² − (dxz + dyz)/2 − dz² is −0.02, with z along the axis of Vzz. These counts move charge from anions to cations, so they compare only between sites with like neighbours, and to about 0.03 electron. A positive imbalance makes Vzz more positive, but uneven p orbitals, which aren't counted, often outweigh it.", "The gradient at Pt is what is left of large parts that cancel.", "At Zr1, Zr2 and Zr3, a coarser mesh of k-points may change the gradient by up to a quarter, or by 0.04 × 10²¹ V/m² where it is small.", "The remaining notes are on the crystal's structure and ground state.", "Another structure of this formula, one from Alexandria in space group P4/mmm, lies 13 meV per atom below the crystal."]}, "run_times": {"this_property": ["r²SCAN single point with electric field gradients (6 atoms, 3,072 k-points): 2.2 min on 4 vCPUs (Intel Xeon).", "r²SCAN single point with electric field gradients on a coarser k-mesh as a check (6 atoms, 1,500 k-points): 71 s on 4 vCPUs (Intel Xeon).", "r²SCAN single point (6 atoms, 672 k-points): 35 s on 4 vCPUs (Intel Xeon).", "Together these used 16 vCPU-minutes."]}}